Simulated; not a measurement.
{"step": "BH2I* → BH2* + I*", "face": "Mo(321)", "about": "Part of a network of reactions for the thermal atomic layer deposition of Mo on itself. The slab was cut from the crystal at rev-vdW-DF2's lattice (a = 3.149 Å), and is 8.2 Å thick, with its lowest 45% of atoms held. It has narrow (110) terraces, between close-packed steps. In rev-vdW-DF2's tests of this slab with Cl, CO and an adatom, a finer k-mesh than the energies' moved an energy of adsorption by up to 0.02 eV (0.9%), a wider cell (where the site was the same) by 0.010 eV (0.5%), and more held layers by 0.007 eV (0.4%), where the percentages are of those energies' mean size.", "method": "Plane-wave PAW DFT in our DFT code. rev-vdW-DF2 made the structures and vibrations, from starts that learned potentials proposed, and r²SCAN+rVV10, optB88-vdW and RPBE are single points on those structures. optB88-vdW is close kin to rev-vdW-DF2, so their agreement shows little, and RPBE has no dispersion, so it binds large fragments too weakly. A star marks what is adsorbed. Each fragment is alone in its cell on a clean face, where a film that grows is crowded and rough. Energies are electronic, with no zero-point energy unless they say so. The slab is Mo66, with its lowest 30 atoms held, in a cell of 1.11 nm² by 22.5 Å, with a dipole correction. Its k-mesh is 2×2 shifted for structures and 3×3 for energies, which are extrapolated from a Gaussian smearing of 0.2 eV. Each energy had a search for lower electronic states. rev-vdW-DF2's also tested for a magnet, and the other methods have spin only where it found one. Wavenumbers are with the slab held still, so by the reduced mass the stretch of a bond to one of its atoms is too low, by up to about half where that atom is much the lighter. Reactants and products are each at their lowest found, and apart, from runs that aren't among those timed here. Free molecules and solids were relaxed in rev-vdW-DF2 too, in cells and meshes of their own, and each method has one cutoff for them and the slab. Atoms count as bonded within 1.22 times the sum of their covalent radii plus 0.1 Å, and hollows of different stacking aren't told apart.", "search": "The learned potential PET-MAD began 18 scans and 40 guesses with the bonds half made, and refined the lowest, which it also tried at 24 other places. Another learned potential climbed from 32 copies of the lowest tops. A second search began from a low pose of BH2I* that DFT had relaxed, and DFT also tried pulling that apart. DFT tried 2 of the lowest paths, and a lower one may exist. Moves between sites and conformers are taken to be faster than the step. One calculator jumped between all these structures, which is the likely cause of any warning on its trajectory's energy.", "known_errors": ["Against 15 barriers of small molecules on Ru, Rh, Ir and NiAl, derived from measurements (three are those of functionals that match molecular beams, one of them RPBE), the mean absolute error was 0.41 eV (46% of the mean size) in rev-vdW-DF2, 0.50 (55%) in r²SCAN+rVV10, 0.35 (39%) in optB88-vdW and 0.16 (18%) in RPBE. On average rev-vdW-DF2 put the 7 from the gas 0.56 eV (77%) too low, the 5 splittings on the surface 0.29 eV (31%) too low and the 3 recombinations 0.28 eV (22%) too high. In rev-vdW-DF2, 29 differences between them of over 0.2 eV (0.87 on average) were 58% off, and 86% had the right sign. So rev-vdW-DF2 missed our pass mark (0.2 eV and 25%, with differences under 50% off and 85% right in sign). RPBE met it. Trends between faces are barely tested. No measured case had a halogen, a precursor or a large ligand, or was on Mo or a silicide.", "A random 162 steps were searched again on PET-MAD alone, about three times as hard and from another seed. In rev-vdW-DF2 its top was over 0.1 eV lower (about 14% of a typical barrier) in 24, and that much higher in 11. Only 10 of the lower ones were converged saddles that lead to the products, and those were at most 0.5 eV lower.", "As a test of the program alone, VASP made r²SCAN+rVV10 single points on the same structures for 1099 steps of smaller fragments without spin. Its barriers differed from our DFT code's by a mean 0.004 eV (0.6% of their mean size), and by at most 0.03."], "outcome": "In DFT a rough band between a minimum of the reactants and one of the products showed no saddle above both, so the top is the highest minimum on it.", "top_above_the_reactants_eV": {"rev-vdW-DF2": 0.0, "r²SCAN+rVV10": 0.0, "optB88-vdW": 0.0, "RPBE": 0.0, "range": "0.00 eV, of values near zero (0.00 eV without RPBE)"}, "top_above_the_free_molecule_eV": {"rev-vdW-DF2": -3.35, "r²SCAN+rVV10": -3.64, "optB88-vdW": -3.18, "RPBE": -2.36, "range": "1.28 eV, 41% of their mean size (0.46 eV without RPBE)", "signs": "agree"}, "reaction_energy_eV": {"rev-vdW-DF2": -1.37, "r²SCAN+rVV10": -1.54, "optB88-vdW": -1.34, "RPBE": -1.48, "range": "0.20 eV, 14% of their mean size (0.20 eV without RPBE)", "signs": "agree"}, "rates": {"about": "By transition-state theory, at kT/h over the highest in free energy of the top and the two sides, with no tunnelling, diffusion or count of equivalent paths. Where two fragments meet, a constant is per site, and is to be multiplied by both coverages. The adsorbate's atoms vibrate harmonically on a rigid slab, with imaginary modes and those under 50 cm⁻¹ raised to that, which understates the entropy of what is loosely bound.", "°C": [200, 300, 400], "forward": "In every method its free energy only falls, so it's at the theory's ceiling of kT/h, about 1e13 per s.", "backward": {"rev-vdW-DF2_zero_point_change_to_the_top_eV": 0.02, "rev-vdW-DF2_prefactor_over_the_top_at_300_°C_per_s": "1.4e+13", "log10_rate_constant_per_s": {"rev-vdW-DF2": [-1.7, 0.9, 2.8], "r²SCAN+rVV10": [-3.6, -0.6, 1.5], "optB88-vdW": [-1.4, 1.2, 3.1], "RPBE": [-2.9, 0.0, 2.0], "range": [2.2, 1.8, 1.6], "range_without_RPBE": [2.2, 1.8, 1.6]}}, "from_the_gas": {"about": "Of an ideal gas that is trapped at every collision, and then either leaves or takes this step, on 15 sites a nm².", "collisions_per_site_and_s_at_10_Pa": [6800.0, 6200.0, 5700.0], "log10_chance_per_collision": {"rev-vdW-DF2": [0.0, 0.0, 0.0], "r²SCAN+rVV10": [0.0, 0.0, 0.0], "optB88-vdW": [0.0, 0.0, 0.0], "RPBE": [0.0, 0.0, 0.0], "range": [0.0, 0.0, 0.0], "range_without_RPBE": [0.0, 0.0, 0.0]}}}, "in_rev-vdW-DF2": {"apart": {"BH2I*": "B to 3 Mo; H to 1 Mo (×2); I to 2 Mo", "BH2*": "B to 4 Mo; H to 1 Mo (×2)", "I*": "I to 3 Mo"}, "along_the_path": {"before": {"eV_against_the_top_on_the_structures_mesh": 0.0, "parting_B1–I4_Å": 2.44, "bonded": "B to 3 Mo; H to 1 Mo (×2); I to 2 Mo"}, "top": {"eV_against_the_top_on_the_structures_mesh": 0.0, "parting_B1–I4_Å": 2.44, "bonded": "B to 3 Mo; H to 1 Mo (×2); I to 2 Mo"}, "after": {"eV_against_the_top_on_the_structures_mesh": -0.58, "parting_B1–I4_Å": 4.21, "bonded": "B to 3 Mo; H to 1 Mo (×2); I to 3 Mo"}}, "at_the_top": {"bonds_to_the_slab_Å": {"B1–Mo(s)": [2.24, 2.27, 2.59], "H2–Mo(s)": [2.02], "H3–Mo(s)": [1.97], "I4–Mo(s)": [2.83, 2.85]}, "own_bonds_Å": {"B1–H2": 1.27, "B1–H3": 1.27, "B1–I4": 2.44}, "bader_charge_e": -0.82, "bader_charges_e": {"B1": 0.56, "H2": -0.54, "H3": -0.55, "I4": -0.29}, "work_function_eV": {"clean": 4.45, "with_it": 4.34}, "d_band_centre_of_the_bonded_atoms_when_clean_eV": -0.19, "largest_move_of_a_slab_atom_Å": 0.09, "wavenumbers_cm-1": "37 67 107 201 360 410 526 777 1012 1174 1988 2062", "structure_Å": "B1 0.00 0.00 1.06; H2 -0.99 0.48 1.69; H3 0.56 -0.97 1.66; I4 1.62 1.72 1.68; Mo(s) 0.11 0.68 -1.44; Mo(s) -1.98 -0.09 0.03; Mo(s) 0.15 -2.02 0.04; Mo(s) 3.09 1.20 -0.71; Mo(s) 1.10 3.16 -0.70"}}, "notes": ["Another path has a saddle in rev-vdW-DF2, at +0.55 eV from this top.", "No barrier was sought between the gas and its adsorbed state."], "run_times": ["a search for a fragment's poses with the learned potential PET-MAD (70 atoms): 133 s on 16 vCPUs (Intel Xeon).", "a search for a step's saddles with the learned potential PET-MAD, 2 runs (70 atoms): 308 to 327 s each on 16 vCPUs (AMD EPYC).", "rev-vdW-DF2 search for a saddle and its ends in our DFT code, with the learned potential PET-MAD choosing the steps, 3 runs (70 atoms): 674 to 922 s each on 16 vCPUs (AMD EPYC, Intel Xeon).", "rev-vdW-DF2 relaxation of a slab in our DFT code (66 atoms): 29 s on 16 vCPUs (AMD EPYC).", "rev-vdW-DF2 single point on a slab in our DFT code, with a search for lower electronic states, 3 runs (66 to 70 atoms): 15 to 878 s each on 16 vCPUs (AMD EPYC, Intel Xeon).", "r²SCAN+rVV10 single point on a slab in our DFT code, with a search for lower electronic states, 2 runs (66 to 70 atoms): 109 to 208 s each on 16 vCPUs (AMD EPYC).", "optB88-vdW single point on a slab in our DFT code, with a search for lower electronic states, 2 runs (66 to 70 atoms): 31 to 127 s each on 16 vCPUs (AMD EPYC, Intel Xeon).", "RPBE single point on a slab in our DFT code, with a search for lower electronic states, 2 runs (66 to 70 atoms): 29 to 37 s each on 16 vCPUs (AMD EPYC).", "searches for saddles and their ends with a learned potential, and not DFT (70 atoms): 22 s on one shared H100.", "rev-vdW-DF2 force constants of an adsorbate by finite differences in our DFT code (70 atoms): 333 s on 16 vCPUs (AMD EPYC)."]}